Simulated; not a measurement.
{"material": "amorphous Hf₉₀Al₁₀ oxide", "nominal_atomic_percent": {"Al": 3.39, "Hf": 30.51, "O": 66.1}, "how_its_cells_were_made": "The learned potential PET-MAD-S 1.6 cooled 6 melts of about 100 atoms (starting temperature 4000 to 4500 K) at 96 to 260 K/ps, with its pressure corrected to DFT's, to 45% of their starting temperature, and then to 300 K in a few ps. VASP, in r²SCAN+rVV10 without spin, then relaxed each glass's atoms and volume at 0 K. Springs kept the hot anions from pairing. So fast a quench leaves more disorder than a real glass has, and the composition may really crystallise or unmix.", "cell": "Number 1 of 6. One cell's values scatter about the glass's.", "atoms_in_the_cell": {"Al": 4, "Hf": 30, "O": 66}, "structure": {"method": "A learned potential's quench, last relaxed in r²SCAN+rVV10 by our DFT code.", "cubic_cell_side_angstrom": 10.709, "positions_angstrom": {"Al": [[7.85, 7.68, 3.81], [2.54, 2.82, 0.55], [0.2, 4.28, 4.71], [4.14, 5.39, 0.1]], "Hf": [[10.04, 7.44, 9.28], [4.49, 7.21, 2.81], [3.65, 1.17, 8.51], [8.78, 10.68, 6.79], [9.37, 5.27, 1.71], [9.79, 7.18, 6.16], [3.73, 10.42, 1.18], [6.91, 0.18, 3.02], [4.47, 6.99, 8.15], [1.03, 10.22, 4.18], [0.49, 2.26, 6.97], [8.17, 2.93, 4.41], [7.33, 6.14, 9.28], [9.08, 8.94, 1.44], [1.74, 7.31, 0.51], [5.52, 1.55, 5.61], [1.32, 7.08, 3.65], [5.3, 3.76, 2.92], [6.04, 1.88, 0.21], [9.11, 2.77, 9.48], [10.13, 1.89, 1.73], [4.27, 9.2, 5.7], [1.32, 9.25, 7.13], [2.27, 2.26, 3.38], [1.64, 4.69, 8.57], [0.74, 10.49, 10.18], [6.26, 5.82, 5.39], [6.78, 9.64, 9.8], [5.67, 3.88, 8.02], [3.12, 3.95, 5.76]], "O": [[10.56, 3.83, 8.51], [10.65, 6.01, 4.69], [1.93, 2.19, 5.51], [9.26, 3.45, 0.72], [10.2, 10.6, 1.24], [2.71, 1.17, 10.62], [5.38, 0.77, 1.78], [4.68, 0.14, 6.99], [0.69, 8.36, 5.3], [8.51, 7.05, 2.3], [9.85, 3.18, 5.67], [3.39, 6.84, 10.06], [3.23, 7.89, 4.28], [2.14, 2.68, 8.27], [4.7, 8.75, 1.67], [3.7, 2.9, 1.88], [2.29, 9.3, 0.24], [6.33, 2.11, 3.76], [2.79, 4.3, 10.37], [9.52, 1.51, 7.9], [4.88, 5.52, 1.71], [4.5, 5.15, 4.56], [2.49, 10.12, 5.56], [6.25, 5.75, 7.43], [6.56, 3.47, 6.13], [8.25, 9.34, 3.4], [0.35, 6.16, 1.87], [8.13, 6.55, 5.15], [7.38, 10.04, 1.13], [4.1, 2.61, 4.41], [3.62, 5.12, 7.55], [0.58, 8.71, 2.83], [8.93, 8.89, 5.98], [2.65, 0.21, 2.87], [4.97, 10.7, 9.99], [8.47, 1.5, 2.89], [8.7, 6.71, 7.91], [0.12, 0.18, 6.12], [1.93, 0.07, 8.39], [1.22, 2.82, 1.68], [6.15, 7.35, 3.89], [8.9, 5.9, 10.5], [0.02, 8.39, 0.23], [5.41, 5.3, 9.63], [8.32, 8.33, 10.24], [4.34, 2.62, 6.98], [7.06, 4.57, 3.8], [1.87, 4.26, 4.02], [5.21, 7.52, 6.27], [7.42, 10.15, 8.08], [0.54, 7.33, 7.6], [2.66, 6.69, 2.13], [7.68, 1.33, 10.07], [1.27, 4.48, 6.49], [0.39, 1.3, 3.53], [5.99, 7.83, 9.21], [7.65, 1.09, 5.58], [10.48, 9.49, 8.64], [0.83, 6.14, 9.82], [9.74, 3.89, 3.27], [3.17, 8.41, 7.48], [10.67, 1.63, 10.33], [4.9, 2.6, 9.45], [6.43, 3.4, 1.31], [5.49, 10.37, 4.52], [7.51, 3.98, 8.93]]}}, "density": {"method": "The volume that VASP's r²SCAN+rVV10 gave after the learned potential's quench.", "known_error": "It was 4% from the measured density (root mean square) in 45 oxide glasses and dense films.", "g_per_cm3": 8.81}, "thermal_conductivity": {"method": "Calculated by the harmonic theory of Allen and Feldman, in r²SCAN+rVV10 without spin, by our plane-wave PAW DFT code. That relaxed the cell's atoms again at its volume, to 0.003 eV/Å, and found its force constants by perturbation theory, at 500 eV and Γ. They were interpolated to 4×4×4 wavevectors, with the long-ranged forces of the Born charges. A mode's diffusivity sums its couplings to the others by the heat flux, and we gave that sum's delta function a Gaussian's standard deviation of 1.2 meV, which is four spacings of the lower half of the modes. The modes have Bose–Einstein statistics, and the structure is frozen at every temperature. Anharmonicity, the long free paths of sound waves, any electrons' heat and a film's interfaces are left out.", "known_error": "It usually reads low, and it failed its check on films. For about 55 bulk oxide glasses at room temperature, it gave a median 0.8 of the measured value, and 0.65 to 1.1 for eight in ten. About a quarter of those were measured as diffusivities, which we multiplied by our own heat capacities. For 19 oxide and nitride films the median was 0.8 too, but that range was 0.5 to 1.6, and it predicted the changes between one laboratory's films no better than assuming none. In–Zn and In–Ga–Zn oxides read 0.45 to 0.75, and no oxide of Hf or Zr could be checked. Other temperatures are nearly unchecked, and the cold values can be much lower still, as Si₃N₄'s was at 100 K.", "at_300_k_w_per_m_k": 0.833, "along_x_y_and_z_at_300_k_w_per_m_k": [0.84, 0.81, 0.85], "by_temperature_w_per_m_k": {"100 K": 0.406, "150 K": 0.561, "200 K": 0.68, "250 K": 0.769, "300 K": 0.833, "400 K": 0.916, "500 K": 0.962, "600 K": 0.99}}, "dielectric_response": {"method": "Perturbation theory in r²SCAN+rVV10 by our DFT code, on a shifted 2×2×2 mesh, with the ions' part from the harmonic modes at Γ. One soft mode can dominate that part in a cell.", "known_error": "These weren't themselves checked against measurements. In 356 oxide cells both constants were a median 2% above those of a method in VASP, whose static constant erred by about 25% against measured oxides. That one was 1.6 to 1.8 times too high for five of nine films with much La or Zr, and only 0.4 to 0.6 of the four highest measured constants, those of Nb₂O₅, SrTa₂O₆, LaLuO₃ and a bismuth borate.", "electronic_dielectric_constant": 4.18, "static_dielectric_constant": 17.9, "mean_born_charges_e": {"Al": 2.98, "Hf": 4.92, "O": -2.42}}, "notes_on_the_results": {"remarks": ["1 of the 6 melts showed Bragg peaks at first, and ended amorphous only when cooled again, faster."]}, "run_times": ["r²SCAN+rVV10 relaxation, perturbation theory with a field and Allen–Feldman sums in our DFT code (100 atoms): 719 s on 16 vCPUs (AMD EPYC)."]}